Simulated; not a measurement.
{"formula": "La3Ni", "space_group": "Pnma", "property": "electric field gradients and quadrupole couplings", "method": {"name": "r²SCAN", "program": "our DFT code", "known_error": "In our tests on 74 crystals, 83 quadrupole couplings of various elements lay typically 10% from the measured ones, and within 25% four times in five, though small ones can be far off."}, "notes": ["The gradients are for atoms at rest. Vzz is the tensor's principal value of largest size. A coupling is the size of eQVzz/h, for the isotope's tabulated quadrupole moment Q (Stone, IAEA, INDC(NDS)-0833, 2021). A site's number counts its element's sites in the structure's order.", "The gradient at Ni is less sure than the known error says. In our repeats of gradients over 0.3 × 10²¹ V/m² that passed our other checks, our DFT code's and VASP's sizes differed by over a quarter at 17 of 48 sites of Ni and 12 of 44 of Ir, against 4% of all others.", "The remaining notes are on the crystal's structure and ground state.", "A crystal with this formula and space group has been made, but this one began from another, predicted structure, and needn't have the same arrangement of atoms."], "caution": "Some of these results are doubtful; see the notes after them.", "structure": {"cell": {"a": 9.531, "b": 7.541, "c": 6.583}, "sites": [["La", "4c", 0.0197, 0.25, 0.0509], ["La", "8d", 0.1729, 0.0252, 0.5931], ["Ni", "4c", 0.4092, 0.25, 0.8279]], "relaxed_in": "r²SCAN", "starting_structure": "a calculated one from the Open Quantum Materials Database"}, "values": {"sites": {"La1": {"Vzz_1e21_V_per_m2": -5.25, "asymmetry": 0.48, "Vzz_axis": "towards a neighbouring Ni", "isotope": "139La", "quadrupole_coupling_size_MHz": 26.1, "highest_NQR_line_MHz": 5.47}, "La2": {"Vzz_1e21_V_per_m2": -6.13, "asymmetry": 0.66, "Vzz_axis": "at 24° to its shortest bond (to Ni)", "isotope": "139La", "quadrupole_coupling_size_MHz": 30.5, "highest_NQR_line_MHz": 6.24}, "Ni": {"Vzz_1e21_V_per_m2": 5.81, "asymmetry": 0.21, "isotope": "61Ni", "quadrupole_coupling_size_MHz": 22.8, "highest_NQR_line_MHz": 11.5}}}, "ground_state": {"method": "r²SCAN", "program": "our DFT code", "energy_above_hull_meV_per_atom": 18, "magnetic_order": "none"}, "notes_on_the_results": {"notes": ["At Ni, a coarser mesh of k-points may change the gradient by up to a quarter, or by 0.04 × 10²¹ V/m² where it is small.", "The remaining notes are on the crystal's structure and ground state.", "The crystal's relaxation moved far from the starting structure.", "Started from a learned potential's guess instead, DFT relaxes the crystal into another form, with space group Pnma and 30.53 Å³ per atom, which is 18 meV per atom lower.", "The crystal lies 18 meV per atom above another structure of this formula, one from the Materials Project in space group Pnma too but with its atoms arranged differently."]}, "run_times": {"this_property": ["Our DFT code, r²SCAN single point with electric field gradients, 2 runs (16 atoms): 20 s (200 k-points) and 40 s (420 k-points) on 16 vCPUs (AMD EPYC)."]}}